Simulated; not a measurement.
{"formula": "Bi4MnS7", "space_group": "C2/m", "property": "surface energy and band edges", "of": {"face": "(0 0 1)", "terminations": ["S, with Bi at 0.41 Å beneath it as cut", "S, with Bi at 0.77 Å beneath it as cut"]}, "method": {"name": "r²SCAN on a slab, with HSE06 for the band edges that are marked so", "program": "dft", "known_error": "Magnets with a gap are untested, and on ten faces of other crystals ionisation energies were on average 0.8 eV too low in r²SCAN and 0.4 eV off in HSE06, and up to 1.7 and 1.1 too low."}, "notes": ["The slab was started in the crystal's magnetic order, and no other was tried at the face.", "The moments are sizes, for each element's outermost atoms, however deep those lie. Each is within a sphere whose radius is about 0.4 of its atom's shortest bond, so a change in that bond at the face changes the value by that alone.", "The cut breaks 3.9 Bi–S (2.96 Å) bonds per nm², for the two new faces together.", "The slab's two sides differ, so its energy and stress are their means, and any pair of numbers is in the order of the terminations.", "The slab's atoms weren't shaken in DFT, so any distortion that orders the orbitals at the face may have been missed. In our tests with a U on six faces whose ions have a choice of orbitals, shaking lowered two surface energies, by 12 and 23%.", "The slab is bare and stoichiometric. A learned potential (PET-OMat) chose its cut and starting positions, from which r²SCAN relaxed it, with its middle held. A reconstruction may have been missed.", "The remaining notes are on the crystal's structure and ground state.", "A non-collinear magnetic order, of which none was calculated, may be lower.", "The ground state's two gaps alone don't show whether spin–orbit coupling has inverted the bands.", "Without spin–orbit coupling, the gap in r²SCAN of a compound of Pb, Bi or Po can be far wider than the real one, as it is in PbTe and Bi₂Te₃.", "With spin–orbit coupling a gap in r²SCAN is usually too narrow, unless the bands are inverted, so it needn't be nearer the real one than the gap without.", "r²SCAN can choose the wrong magnetic order, or give one to a crystal that really has none."], "caution": "Some of these results are doubtful; see the notes after them.", "structure": {"cell": {"a": 12.923, "b": 3.978, "c": 11.99, "beta": 104.75}, "sites": [["Bi", "4i", 0.1204, 0, 0.4257], ["Bi", "4i", 0.3198, 0, 0.1595], ["Mn", "2a", 0, 0, 0], ["S", "2d", 0, 0.5, 0.5], ["S", "4i", 0.0317, 0, 0.8051], ["S", "4i", 0.2566, 0, 0.6403], ["S", "4i", 0.3516, 0, 0.9524]], "relaxed_in": "r²SCAN", "starting_structure": "a measured one from the Crystallography Open Database", "slab": {"atoms": 48, "thickness_A": 23.2, "surface_cell": {"a": 6.76, "b": 7.96, "gamma": 107.1}}}, "values": {"mean_surface_energy_J_per_m2": 0.19, "ionisation_energy_eV": [4.89, 5.27], "electron_affinity_eV": [3.81, 4.19], "ionisation_energy_hse06_eV": [5.38, 5.75], "electron_affinity_hse06_eV": [3.77, 4.14], "mean_tensile_surface_stress_averaged_over_directions_N_per_m": -0.1, "outer_atoms_move_out_from_slab_middle_A": [{"S": 0.06}, {"S": -0.02}], "moment_within_spheres_of_topmost_atoms_μB": [{"Mn": 4.31}, {"Mn": 4.3}], "their_moment_within_spheres_in_the_crystal_μB": [{"Mn": 4.3}, {"Mn": 4.3}]}, "ground_state": {"method": "r²SCAN", "program": "dft", "energy_above_hull_meV_per_atom": 7, "magnetic_order": "antiferromagnetic"}, "notes_on_the_results": {"notes": ["The values leave out spin–orbit coupling, which takes the crystal's gap from 1.08 to 0.39 eV, and can move both band edges. If it inverts the bands, the real face may have states that cross the gap."]}, "run_times": {"this_property": ["The learned potential PET-OMat, first guess at the structure, which DFT may not use (24 atoms): 9 s on 4 vCPUs (Intel Xeon).", "The learned potential PET-OMat, screening and relaxations of candidate slabs, 4 runs: from 8 s (at most 96 atoms) to 5.2 min (at most 96 atoms, 13 faces) on 16 vCPUs (Intel Xeon), summing to 8.2 min.", "r²SCAN single point, 11 runs (spin-polarised): from 12 s (24 atoms, 3×3×3 k-mesh) to 2.8 min (144 atoms, 4 k-points, cell with vacuum) on 16 vCPUs (AMD EPYC), summing to 9.9 min.", "r²SCAN single point (24 atoms, 4 k-points, spin-polarised, cell with vacuum): 26 s on 4 vCPUs (AMD EPYC).", "r²SCAN single point (216 atoms, 4 k-points, spin-polarised, cell with vacuum): 5.2 min on 32 vCPUs (Intel Xeon).", "r²SCAN relaxation in a fixed cell, 5 runs (spin-polarised, cell with vacuum): from 42 s (24 atoms, 9 k-points, 5 steps) to 6.5 min (144 atoms, 2 k-points, 6 steps) on 16 vCPUs (AMD EPYC), summing to 13 min.", "r²SCAN relaxation in a fixed cell (216 atoms, 2 k-points, spin-polarised, cell with vacuum, 9 steps): 7.6 min on 32 vCPUs (AMD EPYC).", "r²SCAN single point with band energies, 3 runs (spin-polarised): from 9 s (24 atoms, 18 k-points, bands at 1 k-point) to 4.4 min (72 atoms, 6 k-points, bands at 17 k-points, cell with vacuum) on 16 vCPUs (AMD EPYC), summing to 6.8 min.", "r²SCAN single point with band energies (216 atoms, 4 k-points, bands at 10 k-points, spin-polarised, cell with vacuum): 21 min on 32 vCPUs (Intel Xeon).", "HSE06 single point with band energies (24 atoms, 18 k-points, bands at 2 k-points, spin-polarised): 41 s on 32 vCPUs (AMD EPYC).", "HSE06 single point, 2 runs (spin-polarised, cell with vacuum): 6.9 min (24 atoms, 4 k-points) and 24 min (48 atoms, 2 k-points) on 16 vCPUs (AMD EPYC).", "HSE06 single point, out of memory (144 atoms, 2 k-points, spin-polarised, cell with vacuum): 18 s on 16 vCPUs (AMD EPYC).", "Together these used 37 vCPU-hours.", "These runs were for 3 cuts of its faces together."]}}